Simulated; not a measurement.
{"material": "amorphous La₀.₉Si₀.₁O₁.₅₅ on GaAs", "family": "amorphous insulators on silicon, germanium and other cubic channels", "design": {"channel": "GaAs", "host": "La", "guest": "Si", "share": 0.1, "nitrogen": 0}, "what": "one cell of amorphous La₀.₉Si₀.₁O₁.₅₅", "formula": "La34O59Si4", "method": "Quenched from the melt with the learned potential PET-MAD, which also gave the vibrations, and relaxed with its cell in r²SCAN (our DFT code). The gap with vibrations is from one snapshot, so its difference from the gap at rest is noisy. A gap is at Γ. It passes over one filled level for every 20 anions, and up to as many empty ones that are spread over fewer than ten atoms. The optical permittivity is from r²SCAN in VASP.", "check_against_measurements": {"summary": "This method failed its check, against internal photoemission from one group on 12 channels and photoemission from seven groups on silicon. Between channels, a change in the insulator's conduction edge over the channel's valence edge was 0.68 eV off (root mean square), where 0.5 was allowed and predicting no change gives 0.70. A change of insulator was 0.69 eV off for electrons, against 0.64, and 0.87 for holes, against 0.92. Without silica, both were about twice as far off as predicting no change. Against internal photoemission, the conduction edges of insulators other than silica lay 0.5 eV too low on silicon, on average, and 0.5 eV too high on germanium. Barriers for holes were 0.7 eV too high on average, and Al₂O₃'s and HfO₂'s on silicon 0.9 to 2.3 eV too high. Nine of the alloy channels weren't compared, SiGe among them. The channel's gap, which the barrier for electrons subtracts, is unchecked, as are the density, the permittivity and the bonds.", "properties": {}}, "caveats": ["By our own rule, a cell is partly crystallised if its cations' strongest Bragg peak is over half a perfect crystal's. Glassy ones have 0.15 to 0.4 of it, and some lie between.", "The hybrid's gaps of these glasses can miss those of real films by about 2 eV either way. Silica's is 9.9 eV against a measured 8.9 (Afanas'ev and Stesmans, 2000)."], "quench_ps": 14.1, "partly_crystallised": false, "density_g_cm3": 5.866, "optical_permittivity_zz": 3.959, "gap_ev": {"r2scan": 3.863, "hse06": 4.859, "dielectric_dependent_pbe0": 5.617, "dielectric_dependent_pbe0_with_vibrations": 5.399}, "cations": {"La": {"anions_around": 6.5, "median_bond_angstrom": 2.471}, "Si": {"anions_around": 4.0, "median_bond_angstrom": 1.635}}, "largest_force_left_ev_angstrom": 0.062, "structure_from_learned_potential": {"lattice_angstrom": [[11.684, 0.0, 0.0], [0.0, 11.684, 0.0], [0.0, 0.0, 11.684]], "sites_fractional": [["La", 0.4136, 0.381, 0.8539], ["O", 0.3863, 0.1307, 0.4833], ["La", 0.2866, 0.1695, 0.662], ["O", 0.7458, 0.5819, 0.9074], ["O", 0.9338, 0.9973, 0.7275], ["O", 0.2651, 0.9866, 0.1078], ["La", 0.749, 0.9752, 0.6137], ["La", 0.3606, 0.4202, 0.2091], ["La", 0.925, 0.1095, 0.2749], ["La", 0.6104, 0.5918, 0.6346], ["La", 0.2967, 0.1228, 0.3018], ["La", 0.6029, 0.6484, 0.3208], ["La", 0.7982, 0.3877, 0.8658], ["O", 0.8699, 0.9971, 0.0968], ["O", 0.1023, 0.7349, 0.8641], ["O", 0.5774, 0.817, 0.9219], ["Si", 0.7471, 0.2466, 0.5636], ["O", 0.6022, 0.9121, 0.4946], ["La", 0.8284, 0.587, 0.1058], ["O", 0.9781, 0.2829, 0.8826], ["O", 0.5144, 0.9319, 0.1652], ["O", 0.3207, 0.923, 0.3681], ["O", 0.9587, 0.6421, 0.2638], ["O", 0.7237, 0.2067, 0.96], ["La", 0.1142, 0.3547, 0.4173], ["O", 0.7466, 0.6378, 0.4602], ["La", 0.8975, 0.098, 0.92], ["Si", 0.6434, 0.877, 0.8168], ["O", 0.4611, 0.7127, 0.6013], ["La", 0.4196, 0.907, 0.577], ["O", 0.1254, 0.284, 0.6106], ["O", 0.8179, 0.3924, 0.0669], ["O", 0.9585, 0.3398, 0.2856], ["O", 0.2551, 0.5101, 0.8577], ["O", 0.4025, 0.6339, 0.2819], ["La", 0.4043, 0.9365, 0.9475], ["O", 0.2376, 0.2686, 0.8323], ["O", 0.0915, 0.0057, 0.9179], ["O", 0.1598, 0.0209, 0.6012], ["Si", 0.0293, 0.5991, 0.5963], ["La", 0.1002, 0.4058, 0.7762], ["O", 0.6119, 0.3614, 0.8246], ["O", 0.0122, 0.9117, 0.2855], ["O", 0.1575, 0.683, 0.3766], ["La", 0.5431, 0.6166, 0.9758], ["O", 0.3176, 0.8952, 0.7784], ["O", 0.4246, 0.1328, 0.9113], ["La", 0.8727, 0.791, 0.3938], ["O", 0.7852, 0.1944, 0.6885], ["O", 0.1637, 0.5683, 0.6303], ["La", 0.1095, 0.8975, 0.7512], ["O", 0.8839, 0.7676, 0.0213], ["O", 0.7161, 0.791, 0.735], ["O", 0.5556, 0.9552, 0.7399], ["O", 0.3057, 0.4039, 0.4095], ["O", 0.0255, 0.1605, 0.1004], ["O", 0.6949, 0.479, 0.2588], ["La", 0.8264, 0.4506, 0.4057], ["O", 0.8624, 0.2526, 0.4837], ["O", 0.6536, 0.1551, 0.5148], ["O", 0.9961, 0.527, 0.9653], ["O", 0.515, 0.5229, 0.479], ["La", 0.711, 0.8824, 0.0898], ["O", 0.3576, 0.7283, 0.9973], ["La", 0.8945, 0.6956, 0.8357], ["La", 0.9918, 0.1304, 0.589], ["La", 0.4937, 0.3138, 0.4793], ["O", 0.6945, 0.3753, 0.5596], ["La", 0.351, 0.8151, 0.2004], ["La", 0.5987, 0.0243, 0.3344], ["O", 0.6537, 0.6846, 0.1272], ["La", 0.2076, 0.1525, 0.9973], ["O", 0.4401, 0.2874, 0.6724], ["La", 0.1723, 0.6146, 0.0006], ["O", 0.8887, 0.9849, 0.4769], ["La", 0.3243, 0.6068, 0.4723], ["O", 0.4768, 0.5736, 0.7885], ["O", 0.9504, 0.5462, 0.7038], ["La", 0.5981, 0.1642, 0.8156], ["O", 0.1448, 0.5165, 0.2094], ["O", 0.1139, 0.1503, 0.3838], ["O", 0.2354, 0.2797, 0.155], ["O", 0.1468, 0.7347, 0.1645], ["O", 0.9983, 0.7356, 0.5833], ["O", 0.4858, 0.4325, 0.0518], ["La", 0.1398, 0.885, 0.4461], ["O", 0.4717, 0.2579, 0.2735], ["O", 0.0002, 0.518, 0.4856], ["O", 0.7246, 0.8553, 0.2899], ["La", 0.3119, 0.6846, 0.7527], ["La", 0.6552, 0.298, 0.1391], ["La", 0.0189, 0.3559, 0.1018], ["O", 0.7251, 0.1488, 0.2501], ["Si", 0.099, 0.6402, 0.2593], ["O", 0.2526, 0.7878, 0.5766], ["O", 0.7263, 0.9742, 0.8725], ["La", 0.0407, 0.8955, 0.0885]]}, "structure_after_r2scan": {"lattice_angstrom": [[12.259, -0.213, -0.207], [-0.213, 11.419, 0.12], [-0.207, 0.12, 11.696]], "sites_fractional": [["La", 0.4262, 0.3733, 0.8553], ["O", 0.3723, 0.122, 0.4932], ["La", 0.2784, 0.1584, 0.6719], ["O", 0.7695, 0.6005, 0.9024], ["O", 0.9566, 0.9648, 0.7853], ["O", 0.3301, 0.0306, 0.1574], ["La", 0.7046, 0.9189, 0.5337], ["La", 0.3705, 0.4212, 0.213], ["La", 0.9151, 0.0628, 0.3227], ["La", 0.6177, 0.5974, 0.6201], ["La", 0.2593, 0.13, 0.3244], ["La", 0.6105, 0.7106, 0.3029], ["La", 0.8282, 0.4033, 0.8726], ["O", 0.9098, 0.0303, 0.127], ["O", 0.0586, 0.75, 0.9136], ["O", 0.5246, 0.7845, 0.8526], ["Si", 0.7324, 0.1968, 0.5317], ["O", 0.5275, 0.887, 0.3961], ["La", 0.8373, 0.6077, 0.1063], ["O", 0.9411, 0.2542, 0.7788], ["O", 0.5242, 0.8991, 0.1419], ["O", 0.2801, 0.9159, 0.3873], ["O", 0.9985, 0.6545, 0.2262], ["O", 0.7603, 0.1977, 0.9344], ["La", 0.105, 0.3746, 0.4579], ["O", 0.7134, 0.7209, 0.4917], ["La", 0.9306, 0.1035, 0.9307], ["Si", 0.6129, 0.8737, 0.791], ["O", 0.4691, 0.7117, 0.5858], ["La", 0.4113, 0.9157, 0.5445], ["O", 0.1195, 0.2633, 0.6229], ["O", 0.7949, 0.4095, 0.0821], ["O", 0.9649, 0.3714, 0.3095], ["O", 0.2674, 0.5234, 0.8561], ["O", 0.4107, 0.6403, 0.2843], ["La", 0.4413, 0.9533, 0.9603], ["O", 0.2566, 0.2724, 0.8348], ["O", 0.1114, 0.9995, 0.9823], ["O", 0.1381, 0.0094, 0.6291], ["Si", 0.9888, 0.5778, 0.614], ["La", 0.1006, 0.3799, 0.7964], ["O", 0.634, 0.3777, 0.8727], ["O", 0.0187, 0.8928, 0.316], ["O", 0.1649, 0.6543, 0.3866], ["La", 0.5921, 0.5944, 0.9537], ["O", 0.3046, 0.0302, 0.835], ["O", 0.5008, 0.1635, 0.9517], ["La", 0.8863, 0.7378, 0.3962], ["O", 0.7543, 0.1163, 0.646], ["O", 0.1065, 0.5146, 0.6208], ["La", 0.1529, 0.9015, 0.8125], ["O", 0.8647, 0.8061, 0.019], ["O", 0.7054, 0.8044, 0.7264], ["O", 0.5536, 0.96, 0.6951], ["O", 0.3003, 0.3944, 0.4274], ["O", 0.0686, 0.2404, 0.9826], ["O", 0.7718, 0.5919, 0.2981], ["La", 0.8088, 0.4145, 0.3809], ["O", 0.8471, 0.2105, 0.4651], ["O", 0.6372, 0.1244, 0.4571], ["O", 0.0201, 0.4849, 0.9754], ["O", 0.5251, 0.507, 0.4711], ["La", 0.7264, 0.9209, 0.0987], ["O", 0.3027, 0.7851, 0.929], ["La", 0.8873, 0.7513, 0.8191], ["La", 0.9679, 0.1093, 0.6314], ["La", 0.4889, 0.3002, 0.4917], ["O", 0.6891, 0.3281, 0.5497], ["La", 0.3514, 0.8354, 0.2285], ["La", 0.5384, 0.066, 0.2784], ["O", 0.6615, 0.6958, 0.1096], ["La", 0.2375, 0.1517, 0.0036], ["O", 0.4623, 0.2608, 0.6915], ["La", 0.1758, 0.6219, 0.9904], ["O", 0.8865, 0.9502, 0.5008], ["La", 0.3504, 0.595, 0.4641], ["O", 0.496, 0.5495, 0.7708], ["O", 0.9224, 0.5467, 0.7298], ["La", 0.6217, 0.1648, 0.7936], ["O", 0.1725, 0.5199, 0.1984], ["O", 0.0881, 0.1623, 0.3771], ["O", 0.2325, 0.2808, 0.1683], ["O", 0.185, 0.7435, 0.17], ["O", 0.9942, 0.7209, 0.5967], ["O", 0.4832, 0.439, 0.0539], ["La", 0.1233, 0.8586, 0.4954], ["O", 0.4685, 0.2629, 0.2866], ["O", 0.9243, 0.5271, 0.498], ["O", 0.7602, 0.8646, 0.2935], ["La", 0.3586, 0.6851, 0.7648], ["La", 0.6402, 0.279, 0.0669], ["La", 0.0469, 0.3593, 0.1337], ["O", 0.6852, 0.1143, 0.1855], ["Si", 0.1291, 0.6404, 0.2535], ["O", 0.2639, 0.8008, 0.6273], ["O", 0.6523, 0.9614, 0.8941], ["La", 0.0283, 0.8698, 0.1109]]}, "run_times": ["r²SCAN and HSE06 on the channel's crystal in our DFT code (8 atoms): 46 s on 16 vCPUs (Intel Xeon).", "melt, quench and vibrations of the glass with PET-MAD, 6 runs (97 atoms): 786 to 857 s each on 4 vCPUs (Intel Xeon).", "r²SCAN relaxation of the glass in our DFT code, 6 runs (97 atoms): 129 to 767 s each on 16 vCPUs (AMD EPYC, Intel Xeon).", "levels of the glass in our DFT code, once with HSE06 and twice with dielectric-dependent PBE0, 6 runs (97 atoms): 252 to 488 s each on 16 vCPUs (AMD EPYC, Intel Xeon).", "melt and quench of the insulator on the channel with PET-MAD, 10 runs (220 atoms): 1,036 to 1,481 s each on 16 vCPUs (AMD EPYC).", "r²SCAN relaxation of the stack in our DFT code, 10 runs (220 atoms): 282 to 571 s each on 16 vCPUs (AMD EPYC, Intel Xeon)."]}